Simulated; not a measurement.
{"formula": "FrAcF4", "space_group": "P4/mmm", "property": "band gap", "method": {"name": "HSE06, without phonons or spin–orbit coupling, but for the values that name the coupling", "program": "dft"}, "notes": ["The change that spin–orbit coupling makes to the gap is from HSE06 made self-consistent with it.", "The remaining notes are on the crystal's structure and ground state.", "Nearly all the compounds of Fr from which the hull is built are copies of like elements' compounds, so a missing competing phase is likelier than usual."], "values": {"band_gap_eV": 7.37, "gap_type": "indirect", "valence_top_at": "X", "conduction_bottom_at": "Γ", "least_direct_gap_eV": 7.51, "least_direct_gap_at": "Γ", "band_gap_with_spin_orbit_eV": 7.09, "least_direct_gap_with_spin_orbit_eV": 7.21}, "structure": {"cell": {"a": 4.261, "c": 7.183}, "sites": [["Fr", "1a", 0, 0, 0], ["Ac", "1d", 0.5, 0.5, 0.5], ["F", "4i", 0, 0.5, 0.3095]], "relaxed_in": "r²SCAN", "starting_structure": "a guess, made by putting other elements into another crystal's structure, with its cell estimated from like compounds, by learned potentials and a fit to DFT's volumes"}, "ground_state": {"method": "r²SCAN", "program": "dft", "energy_above_hull_meV_per_atom": 10, "band_gap_eV": 6.21, "band_gap_with_spin_orbit_eV": 6.03, "magnetic_order": "none"}, "notes_on_the_results": {"on_the_method": {"known_error": "In our tests on 19 halides to which it gave over 6 eV, HSE06 was 2 eV narrower than the measured gap on average."}}, "run_times": {"this_property": ["HSE06 single point with band energies (6 atoms, 75 k-points, bands at 7 k-points): 17 s on 16 vCPUs (Intel Xeon).", "HSE06 single point (6 atoms, 32 k-points): 16 s on 16 vCPUs (Intel Xeon).", "HSE06+SOC single point (6 atoms, 32 k-points): 2.7 min on 16 vCPUs (Intel Xeon).", "Together these used 52 vCPU-minutes."]}}